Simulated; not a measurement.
{"material": "amorphous Al₂O₃", "defect": "Sc in place of Al", "method": "These results are calculated by density functional theory, in the hybrid HSE06 unless a key names another functional. The film is modelled by 6 periodic cells, with no surface, which were chosen from 8 for a low energy and a wide gap. First the learned potential PET-MAD-S 1.6 quenched them from the melt at about 60 K/ps, with springs to keep hot anions from pairing. r²SCAN then aged each by keeping whichever of over 100 local disturbances lowered it, and r²SCAN+rVV10 relaxed it to zero stress. Plain r²SCAN then relaxed its atoms once more. Each site is a random Al atom of a cell. The film only relaxes about the defect, and isn't melted or annealed with it, so an impurity that was there during growth may be bonded otherwise. Our plane-wave PAW DFT code relaxed each charge at fixed volume and spin, first in r²SCAN (500 eV) from distorted starts and from the neighbouring charges' structures, and then in HSE06 (450 eV) from the best of those, at the k-point (¼, ¼, ¼), with Γ too for the band edges. Spin–orbit coupling and zero-point motion are left out. Charged cells have Kumagai and Oba's correction, and vertical levels that of Gake et al., both in our own code, with the film's dielectric constants from perturbation theory in r²SCAN, at Γ in one to three of its cells.", "known_error": "In our tests, mostly on vacancies, H and main-group guests in oxides and nitrides, a site's thermodynamic level in HSE06 moved by 0.05 eV in VASP at the same structures (root mean square), by 0.2 in a cell four times as large, and by 0.2 with 60% more starts, which moved a mean of six sites by 0.1. Most hardly moved, and a few by 1 eV or more. Those starts moved HSE06's vertical levels by 0.4 eV, and formation energies in both HSE06 and r²SCAN by 0.2, apart from two sites in Si₃N₄. Where we compared them, HSE06's gaps of such cells lay from about 1.5 eV under measured ones (SiO₂ and AlN) to about 1 over (Nb₂O₅), so whether a level near an edge is in a real film's gap isn't settled.", "check_against_measurements": "In HSE06, eleven vertical levels in amorphous oxides were 0.9 eV from measured absorption, photoemission and detrapping energies (root mean square), which misses our bar of 0.6, though an absorption also has the attraction that these leave out. The error in a change was 1.2 eV, against 2.1 for predicting none. HSE06's thermodynamic levels in two silicate glasses failed against redox potentials in melts: under 80% of pairs were in order, and changes were worse than predicting none. A melt compensates each charge and these cells don't, and the errors follow the defect's charge, by about 1 eV for each unit.", "definitions": "A level is the Fermi level at which two relaxed charges are equal in energy, whatever barrier lies between them. A vertical level keeps the atoms of its first charge, and has no attraction between electron and hole. Each method's edges are its own highest filled and lowest empty levels of the same cell with nothing added. They can be tail states, and they and the film's own traps can lie on the miscoordinated atoms that a fast quench leaves. U is the level at which a charge gains an electron less that at which it loses one. It is given only at sites where every carrier is on or beside the defect, and the spin on the Sc changes in both steps with no bond between anions made or broken, so its mean needn't be the difference of the mean levels. A carrier counts as spread if under about half of it lies in a sphere of 15 atoms' volume. So small a cell can't hold a shallow, hydrogen-like state. A state with no unpaired electron is spin-restricted. Each method has its own state of each charge, which is the lowest that it found, except that one with a spread carrier has to be 0.7 eV lower to count, and one with a carrier trapped elsewhere 0.5 eV. Charges that weren't tried can be lower, as the film itself can trap further carriers. A bond is any contact within 0.45 Å of the covalent radii's sum that no third atom bridges at over 80°. Formation energies have the Fermi level at the method's own valence edge, and exchange atoms with hcp Sc and fcc Al. They leave out what the glass itself gained, where undoing the defect shows a gain. If the Sc held all the change, its formal valence would be the charge plus 3. An atom's spin or share is that in its Voronoi cell.", "charges_tried": ["+1", "0", "−1"], "site": "1 of 6", "place_angstrom": [1.52, 3.31, 2.31], "bonds_of_the_Al_that_was_there_in_r2scan": "O at 1.71, O at 1.73, O at 1.74, O at 1.75 Å", "the_host_cells_atoms_by_number_of_bonds_in_r2scan": {"Al": {"4": 16, "5": 25, "6": 3}, "O": {"3": 57, "4": 9}}, "structure_before_relaxing_made_from_the_r2scan_host": {"lattice_angstrom": [[10.449, 0.259, -0.019], [0.262, 10.756, 0.165], [-0.018, 0.166, 10.526]], "positions_angstrom": {"Al1": [6.58, 10.98, 6.12], "Al2": [10.37, 10.93, 10.51], "Al3": [8.77, 9.14, 6.63], "Al4": [0.96, 8.06, 4.69], "Al5": [7.98, 6.15, 5.68], "Al6": [7.41, 5.79, 0.95], "Al7": [1.61, 1.05, 4.25], "Al8": [8.69, 9.91, 3.99], "Al9": [6.87, 8.11, 9.58], "Al10": [3.22, 6.97, 6.41], "Al11": [0.59, 3.12, 9.96], "Al12": [7.49, 10.69, 8.89], "Al13": [1.97, 8.17, 0.34], "Al14": [7.81, 3.78, 6.49], "Al15": [9.69, 1.61, 2.25], "Al16": [3.84, 7.44, 8.91], "Al17": [6.01, 8.2, 6.85], "Al18": [8.77, 5.45, 8.91], "Al19": [4.64, 2.1, 4.0], "Al20": [2.36, 0.94, 8.54], "Al21": [9.95, 7.95, 9.27], "Al22": [9.3, 7.01, 3.03], "Al23": [0.28, 5.63, 0.72], "Al24": [6.92, 1.86, 1.5], "Al25": [3.53, 3.02, 10.41], "Al26": [8.29, 2.46, 8.82], "Al27": [2.07, 0.73, 1.0], "Al28": [0.48, 2.52, 6.94], "Al29": [1.43, 8.69, 7.69], "Al30": [2.34, 6.33, 3.1], "Al31": [4.79, 7.46, 1.51], "Al32": [3.37, 9.71, 3.6], "Al33": [5.03, 2.28, 7.23], "Al34": [3.55, 10.23, 6.75], "Al35": [7.92, 4.07, 3.42], "Al36": [2.69, 4.0, 5.0], "Al37": [4.94, 5.2, 5.42], "Al38": [5.03, 4.35, 2.28], "Al39": [3.0, 4.25, 7.91], "Al40": [9.11, 1.53, 5.36], "Al41": [6.05, 3.78, 9.64], "Al42": [5.94, 10.16, 3.1], "Al43": [8.3, 9.64, 1.15], "O44": [1.94, 4.58, 3.37], "O45": [7.37, 9.26, 7.85], "O46": [2.87, 2.28, 4.47], "O47": [5.61, 1.81, 5.51], "O48": [8.24, 3.07, 4.85], "O49": [7.26, 5.09, 9.97], "O50": [0.45, 1.38, 5.6], "O51": [5.01, 6.96, 5.99], "O52": [10.07, 8.86, 7.75], "O53": [2.48, 8.13, 3.67], "O54": [6.75, 4.95, 2.36], "O55": [8.8, 0.74, 9.12], "O56": [8.7, 5.3, 7.07], "O57": [3.09, 5.77, 5.11], "O58": [8.58, 5.74, 4.06], "O59": [0.42, 1.44, 0.49], "O60": [3.13, 1.2, 10.1], "O61": [4.38, 0.35, 3.52], "O62": [6.9, 3.4, 7.97], "O63": [2.2, 10.81, 2.81], "O64": [1.96, 10.34, 7.85], "O65": [0.55, 2.14, 3.14], "O66": [9.4, 3.76, 9.33], "O67": [7.03, 10.84, 1.94], "O68": [7.63, 7.79, 6.01], "O69": [8.44, 10.92, 6.26], "O70": [6.68, 4.94, 5.61], "O71": [0.93, 1.95, 8.52], "O72": [2.21, 3.86, 9.5], "O73": [0.57, 3.97, 1.0], "O74": [9.1, 6.2, 1.45], "O75": [1.55, 7.63, 6.25], "O76": [3.39, 8.48, 7.52], "O77": [3.28, 6.01, 8.01], "O78": [5.64, 2.51, 2.51], "O79": [9.16, 0.23, 1.28], "O80": [1.66, 3.81, 6.61], "O81": [7.11, 9.7, 10.31], "O82": [8.29, 7.22, 9.16], "O83": [4.59, 4.06, 4.02], "O84": [6.38, 7.2, 0.72], "O85": [4.09, 6.06, 2.31], "O86": [1.51, 6.75, 1.33], "O87": [4.86, 3.98, 0.5], "O88": [5.26, 9.76, 6.36], "O89": [4.51, 3.19, 8.81], "O90": [9.11, 2.58, 7.05], "O91": [0.46, 6.75, 3.66], "O92": [5.56, 7.6, 8.55], "O93": [9.7, 9.16, 10.57], "O94": [8.35, 2.8, 2.16], "O95": [4.81, 8.87, 2.59], "O96": [3.57, 1.15, 7.28], "O97": [8.56, 8.64, 2.68], "O98": [4.19, 3.9, 6.51], "O99": [6.98, 2.36, 10.28], "O100": [3.71, 7.99, 10.61], "O101": [1.62, 10.07, 10.91], "O102": [6.21, 0.95, 7.76], "O103": [2.65, 10.26, 5.2], "O104": [9.19, 0.72, 3.74], "O105": [2.79, 2.45, 1.48], "O106": [7.01, 10.05, 4.48], "O107": [9.82, 9.03, 5.05], "O108": [10.35, 6.18, 9.54], "O109": [1.44, 7.9, 9.27], "Sc110": [1.52, 3.31, 2.31]}}, "gap_in_hse06_ev": 5.67, "gap_in_r2scan_ev": 4.57, "levels": [{"charges": "+1/0", "above_valence_edge_in_hse06_ev": 0.23, "below_conduction_edge_in_hse06_ev": 5.44, "above_valence_edge_in_r2scan_ev": -0.07, "notes_on_hse06": ["Here the spin changes on the atoms beside the Sc, and hardly on the Sc itself."]}, {"charges": "0/−1", "above_valence_edge_in_hse06_ev": 5.35, "below_conduction_edge_in_hse06_ev": 0.32, "above_valence_edge_in_r2scan_ev": 4.42}], "vertical_levels": [{"from_charge": "+1", "to_charge": "0", "above_valence_edge_in_hse06_ev": 1.84, "below_conduction_edge_in_hse06_ev": 3.83}], "states_in_hse06": [{"charge": "+1", "unpaired_electrons": 1, "carriers": "on or beside the defect", "lowest_of_the_charges_tried_at_fermi_levels": "below 0.23 eV", "formation_energy_in_r2scan_ev": 0.27, "correction_included_in_hse06_ev": 0.37, "bonds_of_the_added_Sc": "O at 1.89, O at 1.97, O at 2.00, O at 2.07, O at 2.29, O at 2.46 Å", "atoms_with_most_spin": [{"atom": "O44", "spin": 0.74, "from_the_added_atom_angstrom": 2.1, "bonds": "Al at 1.87, Sc at 2.07, Al at 2.08 Å"}, {"atom": "O83", "spin": 0.15, "from_the_added_atom_angstrom": 3.4, "bonds": "Al at 1.83, Al at 1.92, Al at 1.99, Al at 2.24 Å"}], "other_minima": [{"uncorrected_energy_over_this_in_hse06_ev": -0.37, "unpaired_electrons": 1, "carriers": "some trapped elsewhere in the film"}, {"uncorrected_energy_over_this_in_hse06_ev": -0.18, "unpaired_electrons": 1, "carriers": "some trapped elsewhere in the film"}, {"uncorrected_energy_over_this_in_hse06_ev": 0.11, "unpaired_electrons": 1}], "unpaired_electrons_tried_in_either_method": [1], "starts": {"HSE06": 4, "r²SCAN": 13}, "largest_force_ev_per_angstrom": 0.048, "relaxed_positions_of_atoms_that_moved_over_0.15_angstrom": {"Al2": [10.2, 10.85, 10.23], "Al4": [0.95, 7.9, 4.75], "Al7": [1.65, 1.02, 4.64], "Al13": [2.06, 8.51, 0.42], "Al15": [9.77, 1.45, 2.25], "Al20": [2.15, 0.72, 8.55], "Al25": [3.63, 2.88, 10.34], "Al27": [2.16, 0.6, 0.78], "Al28": [0.37, 2.57, 7.09], "Al30": [2.35, 6.46, 2.9], "Al32": [3.37, 9.57, 3.38], "Al33": [4.86, 2.17, 7.18], "Al36": [2.69, 3.97, 5.25], "O47": [5.45, 1.73, 5.43], "O50": [0.36, 1.52, 5.67], "O53": [2.5, 8.02, 3.8], "O55": [8.69, 0.75, 8.98], "O57": [3.11, 5.68, 5.28], "O59": [0.62, 1.66, 0.74], "O60": [3.2, 1.14, 9.92], "O61": [4.24, 0.37, 3.28], "O63": [2.51, 9.8, 1.81], "O64": [1.83, 10.31, 7.51], "O65": [0.89, 1.27, 3.09], "O73": [0.7, 4.11, 1.04], "O78": [5.81, 2.56, 2.59], "O79": [9.18, 0.3, 1.08], "O86": [1.53, 6.95, 1.32], "O94": [8.53, 2.79, 2.21], "O95": [4.93, 8.77, 2.67], "O96": [3.41, 1.08, 7.23], "O101": [1.5, 10.38, 10.17], "O103": [2.7, 10.24, 5.01], "O105": [3.11, 2.17, 1.47], "Sc110": [1.63, 2.96, 2.34]}}, {"charge": "0", "unpaired_electrons": 0, "lowest_of_the_charges_tried_at_fermi_levels": "above 0.23 eV and below 5.35 eV", "formation_energy_in_r2scan_ev": 0.2, "bonds_of_the_added_Sc": "O at 1.92, O at 1.92, O at 1.97, O at 2.00, O at 2.45, O at 2.69 Å", "other_minima": [{"uncorrected_energy_over_this_in_hse06_ev": 0.3, "unpaired_electrons": 0}], "unpaired_electrons_tried_in_either_method": [0], "starts": {"HSE06": 3, "r²SCAN": 12}, "largest_force_ev_per_angstrom": 0.008, "relaxed_positions_of_atoms_that_moved_over_0.15_angstrom": {"Al2": [10.3, 11.02, 10.35], "Al7": [1.65, 1.04, 4.57], "Al13": [2.04, 8.47, 0.43], "Al15": [9.73, 1.47, 2.29], "Al20": [2.16, 0.69, 8.51], "Al25": [3.62, 2.89, 10.3], "Al27": [2.17, 0.6, 0.73], "Al32": [3.37, 9.55, 3.36], "Al33": [4.86, 2.17, 7.17], "O47": [5.49, 1.72, 5.45], "O50": [0.36, 1.53, 5.61], "O53": [2.52, 8.01, 3.79], "O60": [3.22, 1.14, 9.87], "O61": [4.25, 0.36, 3.29], "O63": [2.49, 9.81, 1.81], "O64": [1.82, 10.3, 7.46], "O65": [0.87, 1.33, 3.02], "O78": [5.78, 2.52, 2.54], "O94": [8.5, 2.8, 2.21], "O95": [4.93, 8.75, 2.67], "O96": [3.42, 1.06, 7.2], "O101": [1.56, 10.33, 10.12], "O103": [2.66, 10.23, 4.97], "O105": [3.02, 2.17, 1.39], "Sc110": [1.64, 3.07, 2.38]}}, {"charge": "−1", "unpaired_electrons": 1, "carriers": "on or beside the defect", "lowest_of_the_charges_tried_at_fermi_levels": "above 5.35 eV", "formation_energy_in_r2scan_ev": 4.62, "correction_included_in_hse06_ev": 0.04, "bonds_of_the_added_Sc": "O at 1.91, O at 1.96, O at 1.97, O at 2.15, O at 2.54, O at 2.70 Å", "atoms_with_most_spin": [{"atom": "Sc110", "spin": 0.26}, {"atom": "Al35", "spin": 0.25, "from_the_added_atom_angstrom": 3.8, "bonds": "O at 1.79, O at 1.84, O at 1.87, O at 1.96 Å"}], "unpaired_electrons_tried_in_either_method": [1], "starts": {"HSE06": 1, "r²SCAN": 9}, "largest_force_ev_per_angstrom": 0.03, "relaxed_positions_of_atoms_that_moved_over_0.15_angstrom": {"Al2": [10.27, 11.01, 10.37], "Al7": [1.65, 1.0, 4.5], "Al13": [2.14, 8.52, 0.44], "Al16": [3.67, 7.51, 8.99], "Al20": [2.14, 0.69, 8.61], "Al21": [9.78, 7.99, 9.31], "Al23": [0.37, 5.78, 0.68], "Al32": [3.39, 9.53, 3.39], "Al33": [4.85, 2.17, 7.19], "Al35": [8.22, 4.04, 3.34], "O47": [5.45, 1.71, 5.46], "O50": [0.39, 1.53, 5.56], "O53": [2.55, 7.99, 3.82], "O54": [6.87, 4.85, 2.34], "O57": [3.18, 5.71, 5.24], "O61": [4.23, 0.34, 3.31], "O63": [2.57, 9.79, 1.81], "O64": [1.83, 10.31, 7.52], "O65": [1.02, 1.09, 2.87], "O73": [0.68, 4.11, 0.89], "O86": [1.57, 6.93, 1.31], "O95": [4.97, 8.73, 2.73], "O96": [3.43, 1.05, 7.29], "O100": [3.84, 8.11, 10.69], "O101": [1.52, 10.32, 10.18], "O103": [2.67, 10.21, 5.0], "O105": [2.89, 2.31, 1.44], "O109": [1.79, 7.94, 9.32], "Sc110": [1.42, 3.16, 2.44]}}]}